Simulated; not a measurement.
{"formula": "FeScF6", "space_group": "R-3", "property": "lattice thermal conductivity", "of": {"temperature_K": 300}, "method": {"name": "the phonons' Boltzmann equation with three-phonon, four-phonon and isotope scattering but none by spins, and wave-like tunnelling between branches, on forces from r²SCAN+U", "program": "The DFT code, phono3py 4.13 and FourPhonon 1.3, with our own scripts for the force constants", "known_error": "In our test of r²SCAN near 300 K on 44 crystals that are bonded in three dimensions, it lay typically 13% above single crystals' measured values and 50% above polycrystals', and one in ten was off by a factor of 2. None of those was a metal or a magnet, or held hydrogen."}, "notes": ["The crystal is taken as perfectly ordered, and any mixing of its elements on one kind of site, as in a solid solution, would usually lower the conductivity, and greatly if their masses differ widely.", "The conductivity is a mean over directions, for the perfect lattice as it is at 0 K, whether or not that survives to this temperature.", "The force constants were fitted to the forces in 84 randomly displaced supercells, with Born charges found by perturbation theory with PBEsol+U, on the crystal as relaxed in that, with a U of 3.5 eV on Fe.", "The forces are those of the antiferromagnetic state that was calculated, at 0 K. Heat that the spins carry is left out, and so is their scattering of phonons. That scattering would lower the lattice's part, above all where the spins are disordered. In our test at 300 K, MnF₂, MnO and MnTe, and NiO and Fe₂O₃ with a U, came out at 0.7 to 1.4 times their measured conductivities, but Cr₂O₃ at 3.4 times.", "The strongest bonds set the cubic forces' share, which says little of a loosely held atom.", "The carriers' medians are weighted by the heat that each mode carries, and that of the free path needn't be the product of the other two. These medians follow whichever modes still carry the heat, so more scattering can raise them.", "Branches are counted from the lowest at each wavevector.", "The phonons' mesh has 1,089 wavevectors, and a listed mode's share of the heat is that of all its equivalent wavevectors together. The modes nearest Γ also stand for the longer waves that the mesh misses, so their shares, and those of the lowest frequencies, depend on the mesh. The four-phonon rates are sampled at random, so the lifetime and share of a mode that is scattered mostly that way can be far off.", "Tunnelling between branches is in the conductivity, and is left out of the shares of the heat and of the medians.", "The heat capacity and the diffusivity too are the vibrations' alone.", "Wavevectors q are in the reciprocal axes of the conventional cell.", "The remaining notes are on the crystal's structure and ground state.", "In our tests on five chlorides and bromides, the gap in r²SCAN with a U was up to 1.5 eV too narrow. We have tested no fluoride, whose gap may be several eV too narrow.", "r²SCAN+U can choose the wrong magnetic order, or give one to a crystal that really has none."], "structure": {"cell": {"a": 5.321, "c": 13.724}, "sites": [["Fe", "3a", 0, 0, 0], ["Sc", "3b", 0, 0, 0.5], ["F", "18f", 0.0076, 0.4121, 0.7483]], "relaxed_in": "r²SCAN+U (U = 2.5 eV on Fe)", "starting_structure": "a calculated one, made by putting other elements into a structure from the Materials Project or the Crystallography Open Database and relaxing it with the learned potential PET-OMat"}, "values": {"conductivity_W_per_m_K": 4.5, "conductivity_by_axis_W_per_m_K": {"a": 4.0, "b": 4.0, "c": 5.5}, "isotopically_pure_conductivity_W_per_m_K": 4.5, "conductivity_in_100_nm_grains_W_per_m_K": 4.1, "conductivity_by_axis_within_one_100_nm_grain_W_per_m_K": {"a": 3.7, "b": 3.7, "c": 4.8}, "frequency_below_which_heat_is_carried_in_100_nm_grains_cm-1": {"50%": 104, "90%": 357}, "percent_of_heat_by_the_lowest_three_branches_in_100_nm_grains": 53, "lattice_thermal_diffusivity_mm2_per_s": 1.8, "isochoric_heat_capacity_MJ_per_m3_K": 2.46, "heat_carriers": {"median_free_path_nm": 4.8, "median_speed_km_per_s": 2.9, "median_lifetime_ps": 1.9, "percent_of_heat_capacity_that_carries_half_the_heat": 6.8}, "frequency_below_which_heat_is_carried_cm-1": {"50%": 93, "90%": 350}, "percent_of_heat_by_frequency_cm-1": {"0 to 50": 23, "50 to 100": 30, "100 to 150": 13, "150 to 200": 6, "200 to 250": 6, "250 to 300": 7, "300 to 350": 5, "350 to 400": 7, "over 400": 3}, "percent_of_heat_by_branch": {"1": 24, "2": 22, "3": 12, "4": 4, "5": 3, "6": 2, "7 to 24": 34}, "modes_that_carry_the_most_heat": [{"branch": 2, "at": "q = (1/11, 0, 0)", "equivalent_wavevectors": 6, "frequency_cm-1": 23, "speed_km_per_s": 3.9, "lifetime_ps": 22, "percent_of_heat": 2.8}, {"branch": 2, "at": "q = (0, 1/11, 1/3)", "equivalent_wavevectors": 6, "frequency_cm-1": 31, "speed_km_per_s": 3.7, "lifetime_ps": 20, "percent_of_heat": 2.4}, {"branch": 1, "at": "q = (1/11, 0, 0)", "equivalent_wavevectors": 6, "frequency_cm-1": 18, "speed_km_per_s": 3.5, "lifetime_ps": 19, "percent_of_heat": 2.0}, {"branch": 3, "at": "q = (1/11, 0, 0)", "equivalent_wavevectors": 6, "frequency_cm-1": 29, "speed_km_per_s": 4.9, "lifetime_ps": 6.7, "percent_of_heat": 1.3}, {"branch": 3, "at": "q = (0, 0, 1/3)", "equivalent_wavevectors": 2, "frequency_cm-1": 40, "speed_km_per_s": 4.8, "lifetime_ps": 13, "percent_of_heat": 1.2}, {"branch": 1, "at": "q = (1/11, 0, 1/3)", "equivalent_wavevectors": 6, "frequency_cm-1": 24, "speed_km_per_s": 2.4, "lifetime_ps": 22, "percent_of_heat": 1.1}, {"branch": 1, "at": "q = (0, 1/11, 1/3)", "equivalent_wavevectors": 6, "frequency_cm-1": 27, "speed_km_per_s": 2.8, "lifetime_ps": 14, "percent_of_heat": 0.9}, {"branch": 2, "at": "q = (1/11, 1/11, 1/3)", "equivalent_wavevectors": 6, "frequency_cm-1": 42, "speed_km_per_s": 3.8, "lifetime_ps": 7.9, "percent_of_heat": 0.8}], "heat_capacity_weighted_anharmonic_linewidth_percent_of_frequency": 3.3, "cubic_forces_at_classical_thermal_displacements_percent_of_harmonic": 20, "four_phonon_percent_of_heat_carrying_phonons_scattering": 15, "tunnelling_percent_of_conductivity": 12}, "ground_state": {"method": "r²SCAN+U", "program": "dft", "energy_above_hull_meV_per_atom": 8, "magnetic_order": "antiferromagnetic"}, "notes_on_the_results": {"notes": ["The conductivity would be 18% higher without four-phonon scattering, and 4% lower in the relaxation-time approximation.", "Our own correction for the longest sound waves, which phono3py's mesh samples poorly, gives 5% of the conductivity.", "The grains' walls are taken to scatter every phonon. The conductivity in grains includes 0.54 W/(m K) of tunnelling, which was calculated again with the walls' scattering added to the modes' widths. The values by axis within one grain include tunnelling.", "Tunnelling isn't calculated again for the mean values without four-phonon scattering and with one isotope of each element, but is held at 0.54 W/(m K).", "By the fitted force constants, the lowest optical mode at Γ is 91 cm⁻¹, with 100% of its kinetic energy on F; and the lowest mode of the waves that double the cell, at q = (0, 1/2, 1), is 64 cm⁻¹, with 47% of its kinetic energy on F, 31% on Fe and 23% on Sc. A mode can be low because its atoms are heavy, so these shares needn't show which atom is held most loosely.", "A separate calculation of its harmonic spectrum, by frozen waves, found no imaginary mode at its own wavevectors."]}, "run_times": {"this_property": ["Drawing of randomly displaced supercells: 2 s on 4 vCPUs (AMD EPYC).", "r²SCAN+U single point, 88 runs (spin-polarised): from 9 s (48 atoms, 6 k-points) to 31 s (80 atoms, 2×2×2 k-mesh) on 16 vCPUs, summing to 26 min.", "PBEsol+U single point (16 atoms, 49 k-points, spin-polarised): 6 s on 4 vCPUs (AMD EPYC).", "PBEsol+U single point (16 atoms, 196 k-points, spin-polarised): 9 s on 16 vCPUs (AMD EPYC).", "PBEsol+U relaxation (16 atoms, 49 k-points, spin-polarised, 8 steps): 9 s on 16 vCPUs (AMD EPYC).", "PBEsol+U single point with band energies, 2 runs (16 atoms, 196 k-points, spin-polarised): 11 s (bands at 47 k-points) and 11 s (bands at 17 k-points) on 16 vCPUs.", "PBEsol+U DFPT permittivity and Born charges with their ground state (16 atoms, 49 k-points, further k-points of its own for the field's response, spin-polarised): 17 s on 16 vCPUs (AMD EPYC).", "phono3py and FourPhonon, phonon Boltzmann transport with three-phonon scattering and randomly sampled four-phonon processes, after a fit of force constants to given forces (8 atoms, 1,089 three-phonon q-points): 3.0 min on 16 vCPUs (Intel Xeon).", "Together these used 8.1 vCPU-hours."]}}